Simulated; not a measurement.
{"formula": "La3Ir2", "space_group": "P-3m1", "property": "optical response and colour of a metal", "method": {"name": "r²SCAN", "program": "dft", "known_error": "In our tests on 21 metals, its reflectance near 633 nm missed the measured one by 4 percentage points in the median, but by 19 to 28 in copper, TiN and AuAl₂, and in an earlier test by 38 in VN."}, "notes": ["The spectrum is that of independent particles, without local fields or spin–orbit coupling. The free electrons' damping isn't calculated, but taken as 0.1 eV. The transitions between bands are smeared by 0.1 eV, and their lifetimes, which would smooth peaks and dips, are left out.", "A reflectance is a flat surface's at normal incidence, and the colour is that of its mirror reflection in daylight. They and ε are means over polarisations. The film is free-standing and has that mean ε, and the sunlight is AM1.5G. The sphere is far smaller than the wavelength, and a value for a range is a mean over photon energy. The dip is the lowest clear local minimum from 390 to 750 nm, and its place is only rough.", "r²SCAN misplaces the f levels of La, so the transitions from or to them are unreliable.", "The lowest plasmon is taken as the first energy at which ε₁ rises through zero with an ε₂ under 2, or under 5 if that zero is sharp. The strongest peak of energy loss can lie far higher. Over 8 eV ε₁ often grazes zero, so the plasmon can be many eV wide, and another zero could have counted. Its energy hasn't been tested against measurement."], "caution": "The crystal's structure or ground state is in some doubt; see the notes after the results.", "values": {"unscreened_plasma_energy_of_free_electrons_eV": 3.83, "least_unscreened_plasma_energy_over_polarisations_eV": 3.61, "polarisation_of_plasmon_and_onset": "none, as they are those of the mean ε", "lowest_plasmon_eV": 11.64, "interband_onset_eV": null, "reflectance_percent": {"450 nm": 50, "550 nm": 47, "633 nm": 41, "650 nm": 39}, "permittivity_at_633_nm": {"ε1": 12, "ε2": 12}, "dip_in_reflectance": {"wavelength_nm": 730, "reflectance_percent": 31}, "interband_ε2": {"0.5 eV": 49, "0.75 eV": 38, "1 eV": 30, "1.25 eV": 14, "1.5 eV": 9.5, "2 eV": 13, "3 eV": 17, "5 eV": 11}, "colour_CIELAB": {"L*": 73, "a*": -2, "b*": -4, "C*": 5}, "sunlight_absorbed_by_an_opaque_piece_percent": 49, "daylight_through_a_10_nm_film_percent": 26, "width_of_hyperbolic_range_eV": 0.0, "absorption_of_a_small_sphere_in_water_um2_per_um3": {"400 to 700 nm": 11, "700 to 1350 nm": 9.3}, "mean_interband_ε2_from_800_to_2500_nm": 27}, "structure": {"cell": {"a": 4.674, "c": 7.355}, "sites": [["La", "1a", 0, 0, 0], ["La", "2d", "1/3", "2/3", 0.3413], ["Ir", "2d", "1/3", "2/3", 0.7849]], "relaxed_in": "r²SCAN", "starting_structure": "a calculated one from the Alexandria database"}, "ground_state": {"method": "r²SCAN", "program": "dft", "energy_above_hull_meV_per_atom": 33, "magnetic_order": "none"}, "notes_on_the_results": {"notes": ["The free electrons' plasma energy is 3.83 eV (3.9 across c and 3.6 along c). The mean ε₁ first rises through zero at 1.55 eV, but with an ε₂ of 9.0 that is too damped to count as a plasmon. The lowest zero that is sharp, or has little loss, is the plasmon at 11.64 eV.", "Up to 8 eV, the mean ε₂ of the transitions between bands has a local peak of 19 at 2.8 eV. It is already over 1 at 0.3 eV, the lowest energy that is looked at, so no onset is given. A clear window, in which it stays under 1 just above the plasmon, is looked for only where the plasmon lies under 5 eV.", "At 633 nm, depending on the polarisation, it reflects 40% across c and 42% along c, a contrast of 2 points.", "Between 0.5 and 5 eV, a small sphere of it in water absorbs with its most prominent peak at 1.55 eV, where its cross-section for each volume is 16 μm² per μm³ and ε is −0.48 + 8.1i for the polarisation that absorbs most. By 5 eV that cross-section has risen further, to 49. The sphere's plasmon needs ε₁ near −3.5 and a small ε₂.", "From 3.73 eV to 4.24 eV, ε₁ is negative for one polarisation and positive for another, and that is the widest of several such stretches. But to count as hyperbolic it has to be larger in size than ε₂ in both, and no such range is 0.05 eV wide. Within that stretch it comes nearest at 4.04 eV, where ε is −1.9 + 12i across c and 0.78 + 10i along c.", "The remaining notes are on the crystal's structure and ground state.", "The crystal's relaxation moved far from the starting structure.", "Another structure of this formula, one from the Materials Project in space group R-3, lies 23 meV per atom below the crystal."]}, "run_times": {"this_property": ["r²SCAN single point with independent-particle optics (5 atoms, 450 k-points, 120 bands, k·p interpolation between the k-points): 64 s on 4 vCPUs (Intel Xeon)."]}}